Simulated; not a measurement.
{"formula": "BaAuSbSe3", "space_group": "P2_1/m", "property": "spin–orbit splittings at the band edges", "method": {"name": "r²SCAN with spin–orbit coupling", "program": "dft", "known_error": "In our tests on 11 semiconductors with no atom heavier than tellurium, r²SCAN's split-off energies were typically 5% under the measured ones (in Carrier and Wei, arXiv:cond-mat/0403409), while its gaps are usually too narrow, and its spin splittings have had only one test against measurement (Sakano et al., arXiv:1205.3005)."}, "notes": ["The bands, and so the gap, were made self-consistent with spin–orbit coupling, with no atom moved.", "The crystal has an inversion, which with time reversal keeps every level twofold, so no band's spins are split.", "Coordinates of k are in the reciprocal axes of the conventional cell.", "The remaining notes are on the crystal's structure and ground state.", "Without spin–orbit coupling, a narrow gap in r²SCAN+rVV10 of a compound of Sb, Te, Hg or Tl can be too wide as well as too narrow.", "With spin–orbit coupling a gap in r²SCAN+rVV10 is usually too narrow, so it needn't be nearer the real one than the gap without."], "caution": "Some of these results are doubtful; see the notes after them.", "values": {"r²SCAN_gap_without_the_coupling_eV": 0.58, "r²SCAN_gap_with_the_coupling_eV": 0.48, "valence_top_at": "Γ", "conduction_bottom_at": "near k = (0.52, 0, −0.35)", "valence_spin_splitting_meV": 0, "valence_spin_splitting_coefficient_α_eV_Å": 0, "conduction_spin_splitting_meV": 0, "conduction_spin_splitting_coefficient_α_eV_Å": 0}, "structure": {"cell": {"a": 8.507, "b": 4.247, "c": 9.461, "beta": 104.84}, "sites": [["Ba", "2e", 0.1979, 0.25, 0.2574], ["Au", "2e", 0.0894, 0.25, 0.5828], ["Sb", "2e", 0.675, 0.25, 0.1473], ["Se", "2e", 0.1037, 0.25, 0.8773], ["Se", "2e", 0.5562, 0.25, 0.8463], ["Se", "2e", 0.7366, 0.25, 0.4699]], "relaxed_in": "r²SCAN+rVV10", "starting_structure": "a calculated one from the Alexandria database"}, "ground_state": {"method": "r²SCAN+rVV10", "program": "dft", "energy_above_hull_meV_per_atom": 116, "magnetic_order": "none"}, "notes_on_the_results": {"notes": ["In so narrow a gap the coupling may have inverted the bands, which this calculation doesn't check.", "Without the coupling, neither edge is a threefold level that lies clear of the other bands, so no split-off energy is given.", "The remaining notes are on the crystal's structure and ground state.", "Started from a learned potential's guess instead, DFT relaxes the crystal into another form, with space group P2_1/m and 27.21 Å³ per atom, which is 40 meV per atom lower, and which the energy above the hull doesn't count."]}, "run_times": {"this_property": ["r²SCAN single point, 2 runs (12 atoms): 10 s (32 k-points) and 20 s (120 k-points) on 4 vCPUs (AMD EPYC).", "r²SCAN single point with band energies (12 atoms, 72 k-points, bands at 137 k-points): 22 s on 16 vCPUs (AMD EPYC).", "r²SCAN single point with band energies (12 atoms, 72 k-points, bands at 17 k-points): 20 s on 4 vCPUs (AMD EPYC).", "r²SCAN+SOC single point with band energies (12 atoms, 48 k-points, with a search for the band edges over many further k-points): 42 s on 16 vCPUs (AMD EPYC).", "Together these used 20 vCPU-minutes."]}}